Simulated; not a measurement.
{"title": "On amorphous AlOF, AlCl₂(CH₃) hands one Cl to one Al atom, and leaves with one of the surface's halogen atoms", "sort": "barrier of a ligand exchange", "process": "A model of a step in thermal atomic layer etching. Materials and reagents are varied systematically, so this pair needn't be a known or workable etch.", "equation": "F* + AlCl₂(CH₃) → Cl* + AlFCl(CH₃)", "notation": "A star marks what is bound to the surface. Each gas is the one written molecule, though some would condense or form dimers, as those of Al and Ga do strongly.", "surface": "amorphous AlOF. The reacting atom is one of the top Al atoms, chosen for its bonds to F. It starts with 4 F and 2 O as neighbours, of which 1 F is terminal. Only paths that hand the ligand to that atom were searched. A deeper search found a form 0.21 eV lower in r²SCAN+rVV10, from which no path was sought.", "series": [{"series": "On fluorides and fluorinated surfaces, AlCl₂(CH₃) hands one Cl to a metal atom, and leaves with one of the surface's halogen atoms", "what_changes": "the surface", "here": "amorphous AlOF"}, {"series": "On amorphous AlOF, a reagent hands one Cl to one Al atom, and leaves with one of the surface's halogen atoms", "what_changes": "the reagent", "here": "AlCl₂(CH₃)"}, {"series": "On amorphous AlOF, a compound of Al hands one Cl to one Al atom, and leaves with one of the surface's halogen atoms", "what_changes": "the ligands that stay", "here": "AlCl₂(CH₃)"}], "method": {"slab": "The slab is the lowest of 16 melts that were quenched within about 25 ps by the learned potential PET-MAD with D3(BJ). Both its sides were relaxed in r²SCAN+rVV10 before its lowest atoms were held. For this record DFT relaxed all but the 50 held atoms of the slab's 108 (Al₃₆O₃₆F₃₆), in a periodic cell of 11.80 by 11.80 Å at 90° (1.39 nm²) that is 27.5 Å high.", "dft": "Plane-wave PAW DFT, with a cutoff of 570 eV (around which the plane waves fade out), the Γ point alone, Gaussian smearing of 0.02 eV and a dipole correction. Each gas is one molecule in a box, at the same cutoff. Structures were converged on r²SCAN+rVV10's own forces, to 0.03 eV/Å unless a doubt says otherwise, by our optimiser, in which a learned potential only chooses the next point. Each energy is then a single point with a search for lower electronic states, magnetic ones included. The values in HSE06-D3(BJ), rev-vdW-DF2, RPBE and ωB97M-V are such single points on r²SCAN+rVV10's structures, and not those methods' own minima or saddles. RPBE has no dispersion term, so can put a state that dispersion binds, as it does a large adsorbed molecule, far too high.", "search": "Paths were searched with the potential PET-MAD (PET-MAD-S 1.6, learned from r²SCAN without spin), with D3(BJ) added. From 30 choices of reacting atoms it relaxed 270 poses with the bonds half made, tried to climb from 52 of them to saddles, and drove the bonds from 20 other starts, and found 38 paths, repeats included. The choices were of these sorts: Al goes to a terminal F of the same Al atom; Al goes to a bridging F of the same Al atom; Al goes to a terminal F that isn't bonded to that Al atom; Al goes to a bridging F that isn't bonded to that Al atom. 5 of the lowest paths were then tried in DFT. The record gives one that runs downhill from the gas if there is one, and otherwise the lowest, preferring those without side reactions. Each saddle has a negative curvature in DFT, and was followed down on both sides. A lower path, or another reaction altogether, may exist. Any barrier between the gas and the path's start wasn't searched for in DFT. Where a path's products lie above its saddle, it was ranked mostly by their energy in the potential. The potential also searched for deeper bound states, from about 30 starts in which the ligand had already passed. DFT relaxed the adsorbed complex from a given start, which was adapted from a like gas's structure on this face. DFT relaxed the deeper bound state itself from a given start, which was adapted from a like gas's structure on this face.", "zero_point_terms": "They are harmonic, from the vibrations of 15 atoms at and around the reacting bonds, with all the others held.", "warnings": "The optimiser's points go through the program's interface for dynamics, which can warn of a trajectory's energy whenever the search jumps to an unrelated structure. A real change of electronic state at a given structure shows against its single point, and is then listed as a doubt."}, "known_errors": ["This sort missed our check against the temperatures at which chlorosilanes begin to exchange Cl for F on fluoride powders, which tests only an order. Over 14 cases, the path's highest point over the free reagent in r²SCAN+rVV10 put 16 of 22 like pairs (73%) in the measured order, where the mark was 75% and chance gives 50%. No other reagent or sort of surface was tested. Si(CH₃)₄, which doesn't react, lay above SiCl₄ on 5 of the 5 fluorides that have both values, where the mark was 5 of 6. No single step's measured barrier was found.", "A search with twice the effort and another seed led DFT to a highest saddle or a product over 0.1 eV lower in 8 of 28 repeated cases (by up to 1.19 eV), and to another sort of outcome in 3. On bare oxides alone, it found a lower one in 4 of 7. A finer k-mesh changed 14 cases' energies by 0.003 eV on average (0.4% of their mean size), and by at most 0.01.", "Molecules and crystals passed our check of the changes between like cases, against measured or tabulated enthalpies, which include the vibrations that these energies lack. r²SCAN+rVV10's mean errors, with their shares of the enthalpies' mean size, were 0.17 eV (5%) for 19 sublimations of halides, 0.10 eV (9%) for 13 gaseous dimers and adducts, 0.31 eV (33%) for 9 gas reactions that each exchange two to four F for Cl (half of it from InF₃ alone) and 0.33 eV (35%) for 4 reactions that form gaseous acetylacetonates. In the first two groups its values mostly lie above the enthalpies. On r²SCAN+rVV10's structures the four shares were 4, 8, 50 and 52% in HSE06-D3(BJ); 11, 10, 39 and 46% in rev-vdW-DF2; 43, 42, 41 and 53% in RPBE; 4, 5, 35 and 24% in ωB97M-V.", "Energies are electronic ones, extrapolated to no smearing, with no zero-point, thermal or entropy terms and no spin–orbit coupling. They hold for this slab and coverage, and the slab's size wasn't varied for this case."], "doubts": ["An amorphous surface has many unlike sites, and this is one site of one small model.", "Some of these results are doubtful; see the notes after them."], "reacting_bonds": {"site_and_mechanism": "Al goes to a bridging F of the same Al atom", "bonds_to_form": ["Cl110–Al1", "Al109–F38"], "bonds_to_break": ["Al109–Cl110"], "bonds_free_to_break_or_stay": ["F38–Al1"]}, "outcome": "Two saddles were found on the path. This path's largest rise is from the adsorbed complex to the products apart. Off this path, a larger rise is the leaving molecule's desorption (with any later settling of the surface), after the exchange, from the most strongly bound state that was found.", "values": [{"quantity": "barrier", "definition": "The energy of saddle 2 less that of the adsorbed complex. It's the path's largest rise from a minimum to a later saddle. The path itself starts 0.79 eV above the latter, and no barrier between those two was calculated. Each method takes its own largest such value, among the sound states that it calculated, so in RPBE it's from the adsorbed complex to saddle 1.", "eV": {"r²SCAN+rVV10": 1.87, "HSE06-D3(BJ)": 1.87, "rev-vdW-DF2": 2.02, "RPBE": 2.75, "ωB97M-V": 1.85}, "agreement": "The slab's 4 methods with dispersion span 0.17 eV, or 9% of r²SCAN+rVV10's value.", "zero_point_term_to_add_eV": {"r²SCAN+rVV10": 0.01}}, {"quantity": "saddle's energy from the gas", "definition": "The energy of saddle 2 less that of the reactants apart. It's negative where the saddle lies below the gas's level. Each method takes its own largest such value, among the sound states that it calculated, so in rev-vdW-DF2 and RPBE it's from the reactants apart to saddle 1.", "eV": {"r²SCAN+rVV10": -0.38, "HSE06-D3(BJ)": -0.37, "rev-vdW-DF2": -0.01, "RPBE": 1.5, "ωB97M-V": -0.37}, "agreement": "The slab's 4 methods with dispersion agree on the sign, and span 0.37 eV, or 97% of r²SCAN+rVV10's value. RPBE, without dispersion, has the opposite sign to r²SCAN+rVV10.", "zero_point_term_to_add_eV": {"r²SCAN+rVV10": 0.06}}, {"quantity": "reverse barrier", "definition": "The energy of saddle 2 less that of the path's end. It's the largest such rise on the way back from the path's end. Each method takes its own largest such value, among the sound states that it calculated, so in RPBE it's from the path's end to saddle 1.", "eV": {"r²SCAN+rVV10": 1.11, "HSE06-D3(BJ)": 1.14, "rev-vdW-DF2": 1.04, "RPBE": 1.21, "ωB97M-V": 1.09}, "agreement": "The slab's 4 methods with dispersion span 0.10 eV, or 9% of r²SCAN+rVV10's value.", "zero_point_term_to_add_eV": {"r²SCAN+rVV10": -0.01}}, {"quantity": "largest rise", "definition": "Each method's own largest rise from one state to a later one, between the reactants and the products, among the path's states that it calculated. In r²SCAN+rVV10 it's from the adsorbed complex to the products apart.", "eV": {"r²SCAN+rVV10": 2.34, "HSE06-D3(BJ)": 2.26, "rev-vdW-DF2": 2.09, "RPBE": 2.75, "ωB97M-V": 2.26}, "agreement": "The slab's 4 methods with dispersion span 0.25 eV, or 11% of r²SCAN+rVV10's value.", "zero_point_term_to_add_eV": {"r²SCAN+rVV10": -0.06}}, {"quantity": "adsorption energy", "definition": "The energy of the adsorbed complex less that of the reactants apart. It's negative where the gas binds. That state is a chemically bound adduct, with Al109–F71 formed. The whole face wasn't searched.", "eV": {"r²SCAN+rVV10": -2.25, "HSE06-D3(BJ)": -2.24, "rev-vdW-DF2": -2.03, "RPBE": -1.25, "ωB97M-V": -2.22}, "agreement": "The slab's 4 methods with dispersion agree on the sign, and span 0.22 eV, or 10% of r²SCAN+rVV10's value. RPBE, without dispersion, has the same sign as r²SCAN+rVV10.", "zero_point_term_to_add_eV": {"r²SCAN+rVV10": 0.05}}, {"quantity": "reaction energy", "definition": "The energy of the products apart less that of the reactants apart. It's negative where the step releases energy. The surface after was relaxed from this path's end, and may not be in its lowest form.", "eV": {"r²SCAN+rVV10": 0.09, "HSE06-D3(BJ)": 0.03, "rev-vdW-DF2": 0.06, "RPBE": 0.2, "ωB97M-V": 0.04}, "agreement": "The slab's 4 methods with dispersion agree on the sign, and span 0.06 eV. RPBE, without dispersion, has the same sign as r²SCAN+rVV10.", "zero_point_term_to_add_eV": {"r²SCAN+rVV10": -0.01}}, {"quantity": "reaction energy before anything leaves", "definition": "The energy of the path's end less that of the reactants apart.", "eV": {"r²SCAN+rVV10": -1.49, "HSE06-D3(BJ)": -1.51, "rev-vdW-DF2": -1.06, "RPBE": 0.29, "ωB97M-V": -1.46}, "agreement": "The slab's 4 methods with dispersion agree on the sign, and span 0.45 eV, or 30% of r²SCAN+rVV10's value. RPBE, without dispersion, has the opposite sign to r²SCAN+rVV10.", "zero_point_term_to_add_eV": {"r²SCAN+rVV10": 0.06}}, {"quantity": "desorption energy of what leaves", "definition": "The energy of the products apart less that of the path's end. It includes the surface's relaxation afterwards, and no barrier to it was searched for.", "eV": {"r²SCAN+rVV10": 1.58, "HSE06-D3(BJ)": 1.53, "rev-vdW-DF2": 1.12, "RPBE": -0.09, "ωB97M-V": 1.5}, "agreement": "The slab's 4 methods with dispersion agree on the sign, and span 0.46 eV, or 29% of r²SCAN+rVV10's value. RPBE, without dispersion, has the opposite sign to r²SCAN+rVV10.", "zero_point_term_to_add_eV": {"r²SCAN+rVV10": -0.07}}, {"quantity": "reaction energy once the surface has settled", "definition": "The same equation's energy, with the surface after in the lowest form that was found for the ligand on that atom. It was relaxed by DFT, at a cutoff of 570 eV throughout, and no path to it was calculated. This record's doubts don't cover that form. It counts from the lower form of the starting surface, and not from the path's own. In that form, 1 of the surface's own O has changed site. That state's energy includes this, on which the methods can differ much. Any moves count from a rebuilt surface, 0.21 eV below the prepared one in r²SCAN+rVV10, in which the Al atom has 4 F and 2 O as neighbours. An O and an F have also traded sites about 5 Å from that atom, which gives 0.05 eV of that gain.", "eV": {"r²SCAN+rVV10": 0.04, "rev-vdW-DF2": 0.07, "RPBE": 0.17, "HSE06-D3(BJ)": 0.01, "ωB97M-V": 0.04}, "agreement": "The slab's 4 methods with dispersion agree on the sign, and span 0.06 eV. RPBE, without dispersion, has the same sign as r²SCAN+rVV10."}, {"quantity": "energy of the deepest bound state that was found", "definition": "From the reactants apart. DFT relaxed it from a given start. The way into it wasn't calculated. In it the exchange is done, and the molecule that is to leave is still adsorbed. It has the bonds Al1–Cl110 2.63, Al3–Cl110 2.21, Al34–F71 1.82, F38–Al109 1.81, F71–Al109 1.82, Al109–Cl111 2.13 and Al109–C112 1.91 Å.", "eV": {"r²SCAN+rVV10": -2.64, "HSE06-D3(BJ)": -2.6, "rev-vdW-DF2": -2.35, "RPBE": -1.38, "ωB97M-V": -2.64}, "agreement": "The slab's 4 methods with dispersion agree on the sign, and span 0.29 eV, or 11% of r²SCAN+rVV10's value. RPBE, without dispersion, has the same sign as r²SCAN+rVV10."}, {"quantity": "rise from that state", "definition": "The energy of the leaving gas and the surface after the step, less that state's. It is the leaving molecule's desorption (with any later settling of the surface), after the exchange, from the most strongly bound state that was found. It matters only if the molecule reaches that state. The other values count from the path's own states.", "eV": {"r²SCAN+rVV10": 2.73, "HSE06-D3(BJ)": 2.63, "rev-vdW-DF2": 2.41, "RPBE": 1.59, "ωB97M-V": 2.68}, "agreement": "The slab's 4 methods with dispersion span 0.32 eV, or 12% of r²SCAN+rVV10's value."}], "rate_constants": {"about": "log₁₀ of rates in s⁻¹ over one saddle at one site, by harmonic transition-state theory. Each takes its method's energies, and r²SCAN+rVV10's quantum vibrations of the atoms that the zero-point terms cover, with those under 50 cm⁻¹ raised to that. The spread is that of the methods with dispersion. It isn't the whole error, since tunnelling, other paths, anharmonic motion and the other atoms' entropy are left out. None is given where a barrier is too low for the theory, or from a molecule that the method binds by under 3kT. They haven't been checked against measurements, and aren't rates of growth or etching.", "tables": [{"of": "From the adsorbed complex over saddle 2. The molecule can desorb instead, so this doesn't rank gases by how readily they react. The products lie above this saddle, so the whole step can be far slower. In RPBE another of the path's rises is larger, so there the step can be slower than this.", "rates": [{"celsius": 150, "log10_per_second": {"r²SCAN+rVV10": -10.6, "HSE06-D3(BJ)": -10.5, "rev-vdW-DF2": -12.3, "RPBE": -19.7, "ωB97M-V": -10.3}, "spread_in_decades": 2.0}, {"celsius": 250, "log10_per_second": {"r²SCAN+rVV10": -6.3, "HSE06-D3(BJ)": -6.2, "rev-vdW-DF2": -7.7, "RPBE": -13.7, "ωB97M-V": -6.1}, "spread_in_decades": 1.6}, {"celsius": 350, "log10_per_second": {"r²SCAN+rVV10": -3.4, "HSE06-D3(BJ)": -3.3, "rev-vdW-DF2": -4.6, "RPBE": -9.6, "ωB97M-V": -3.2}, "spread_in_decades": 1.4}]}, {"of": "Backwards from the path's end over saddle 2. The molecule can desorb instead, so this doesn't rank gases by how readily they react.", "rates": [{"celsius": 150, "log10_per_second": {"r²SCAN+rVV10": -1.3, "HSE06-D3(BJ)": -1.6, "rev-vdW-DF2": -0.4, "RPBE": null, "ωB97M-V": -1.1}, "spread_in_decades": 1.2}, {"celsius": 250, "log10_per_second": {"r²SCAN+rVV10": 1.2, "HSE06-D3(BJ)": 1.0, "rev-vdW-DF2": 1.9, "RPBE": null, "ωB97M-V": 1.4}, "spread_in_decades": 0.9}, {"celsius": 350, "log10_per_second": {"r²SCAN+rVV10": 3.0, "HSE06-D3(BJ)": 2.7, "rev-vdW-DF2": 3.5, "RPBE": null, "ωB97M-V": 3.1}, "spread_in_decades": 0.8}]}]}, "notes": ["The potential also found a route to the products apart with no saddle, whose top it puts at +0.0 eV, so the gas may be able to leave without crossing this one."], "states": {"about": "All of these are r²SCAN+rVV10's, unless a key names another method. An atom's number is its place in the cell, and a bonded neighbour is any atom within about 1.3 times the sum of the covalent radii, which at a saddle can be a mere contact. Energies count from the surface before the step, with any arriving gas far away. An imaginary wavenumber is from DFT's curvature along a direction that the optimiser's model gave, so its size is a lower limit. Stiff vibrations are the harmonic ones above 1300 cm⁻¹, of the atoms around the reacting bonds alone. A slab's gap and edges are those of the whole thin slab at its k-points, surface states and underside included, so they aren't the material's own. Where a molecule has no bound empty level, its LUMO is a state of its box. The dipole is the whole cell's, and is positive where its positive end is on top.", "in_order": [{"state": "the surface before the step", "is": "a minimum", "lengths_Å": {"F38–Al1": 1.98}, "bonded_neighbours_Å": {"Al1": "F51 1.69, F59 1.93, F38 1.98, F57 2.08, O92 1.82, O83 1.91", "F38": "Al31 1.73, Al1 1.98"}, "bader_charges_e": {"Al1": 2.63, "F38": -0.9}, "gap_eV": {"r²SCAN+rVV10": 4.65, "HSE06-D3(BJ)": 5.74}, "band_edges_from_the_vacuum_eV": {"r²SCAN+rVV10": {"highest_filled": -7.95, "lowest_empty": -3.31}, "HSE06-D3(BJ)": {"highest_filled": -8.81, "lowest_empty": -3.07}}, "dipole_e_Å": -0.02}, {"state": "the arriving gas", "is": "a molecule of AlCH₃Cl₂", "lengths_Å": {"Al109–Cl110": 2.09}, "stiff_vibrations_per_cm": [1441, 1443, 3030, 3098, 3125], "bonded_neighbours_Å": {"Al109": "C112 1.92, Cl111 2.09, Cl110 2.09", "Cl110": "Al109 2.09"}, "bader_charges_e": {"Al109": 2.39, "Cl110": -0.83}, "homo_lumo_gap_eV": {"r²SCAN+rVV10": 6.51, "HSE06-D3(BJ)": 7.2}}, {"state": "the adsorbed complex", "is": "a minimum off the path, the lowest that was found with the gas whole, which may lie at another site", "energy_eV": -2.25, "lengths_Å": {"Al109–Cl110": 2.3, "Al109–F71": 1.8, "Cl110–Al35": 2.26}, "stiff_vibrations_per_cm": [1446, 1449, 3015, 3097, 3108], "bonded_neighbours_Å": {"Al35": "O104 1.80, O102 1.84, F37 1.81, F41 1.81, Cl110 2.26", "F71": "Al109 1.80, Al34 1.81", "Al109": "F71 1.80, C112 1.92, Cl111 2.12, Cl110 2.30", "Cl110": "Al35 2.26, Al109 2.30"}, "bader_charges_e": {"Al35": 2.6, "F71": -0.92, "Al109": 2.46, "Cl110": -0.84, "sum over the atoms from the gas": 0.08}, "gap_eV": {"r²SCAN+rVV10": 4.63, "HSE06-D3(BJ)": 5.73}, "dipole_e_Å": 0.3, "other_bonds_since_the_reactants": "Al17–F54, Al35–Cl110 and F71–Al109 formed, and Al35–F54 parted"}, {"state": "the path's start", "is": "a minimum", "energy_eV": -1.46, "lengths_Å": {"Cl110–Al1": 4.61, "Al109–F38": 3.32, "Al109–Cl110": 2.09, "F38–Al1": 1.9}, "other_bonds_since_the_reactants": "Al29–Cl111 and F51–Al109 formed"}, {"state": "saddle 1", "is": "a saddle", "energy_eV": -0.44, "lengths_Å": {"Cl110–Al1": 2.47, "Al109–F38": 2.33, "Al109–Cl110": 2.2, "F38–Al1": 3.05}, "angles_deg": {"Al109–Cl110–Al1": 79, "F38–Al1–Cl110": 86, "Cl110–Al109–F38": 113, "Al1–F38–Al109": 65}, "imaginary_wavenumber_per_cm": 103, "stiff_vibrations_per_cm": [1443, 1444, 3026, 3104, 3118], "bonded_neighbours_Å": {"Al1": "F51 1.77, F59 1.80, F57 2.29, O92 1.81, O83 1.85, Cl110 2.47", "F38": "Al31 1.69, Al109 2.33", "Al109": "F51 1.87, F38 2.33, C112 1.92, Cl110 2.20, Cl111 2.23", "Cl110": "Al109 2.20, Al1 2.47"}, "bader_charges_e": {"Al1": 2.6, "F38": -0.9, "Al109": 2.46, "Cl110": -0.8}, "gap_eV": {"r²SCAN+rVV10": 4.72, "HSE06-D3(BJ)": 5.73}, "dipole_e_Å": 0.08, "other_bonds_since_the_reactants": "Al29–Cl111 and F51–Al109 formed"}, {"state": "intermediate 1", "is": "a minimum", "energy_eV": -0.65, "lengths_Å": {"Cl110–Al1": 2.35, "Al109–F38": 1.88, "Al109–Cl110": 2.24, "F38–Al1": 3.07}, "other_bonds_since_the_reactants": "Al29–Cl111 and F51–Al109 formed, and Al1–F57 parted"}, {"state": "saddle 2", "is": "a saddle", "energy_eV": -0.38, "lengths_Å": {"Cl110–Al1": 2.4, "Al109–F38": 1.79, "Al109–Cl110": 2.55, "F38–Al1": 3.11}, "angles_deg": {"Al109–Cl110–Al1": 77, "F38–Al1–Cl110": 67, "Cl110–Al109–F38": 89, "Al1–F38–Al109": 73}, "imaginary_wavenumber_per_cm": 92, "stiff_vibrations_per_cm": [1446, 1449, 3022, 3101, 3113], "bonded_neighbours_Å": {"Al1": "F51 1.73, F59 1.77, O92 1.76, O83 1.79, Cl110 2.40", "F38": "Al109 1.79, Al31 1.80", "Al109": "F38 1.79, F51 1.89, C112 1.92, Cl111 2.23, Cl110 2.55", "Cl110": "Al1 2.40, Al109 2.55, Al3 2.55"}, "bader_charges_e": {"Al1": 2.6, "F38": -0.92, "Al109": 2.49, "Cl110": -0.83}, "gap_eV": {"r²SCAN+rVV10": 4.73, "HSE06-D3(BJ)": 5.82}, "dipole_e_Å": 0.23, "other_bonds_since_the_reactants": "Al3–Cl110, Al29–Cl111 and F51–Al109 formed, and Al1–F57 parted"}, {"state": "the path's end", "is": "a minimum", "energy_eV": -1.49, "lengths_Å": {"Cl110–Al1": 2.59, "Al109–F38": 1.67, "Al109–Cl110": 3.32, "F38–Al1": 3.48}, "stiff_vibrations_per_cm": [1445, 1449, 3028, 3103, 3112], "bonded_neighbours_Å": {"Al1": "F51 1.76, F57 1.85, F59 1.93, O92 1.79, O83 1.84, Cl110 2.59", "F38": "Al109 1.67", "Al109": "F38 1.67, F51 1.86, C112 1.92, Cl111 2.22", "Cl110": "Al3 2.18, Al1 2.59"}, "bader_charges_e": {"Al1": 2.62, "F38": -0.89, "Al109": 2.5, "Cl110": -0.82}, "gap_eV": {"r²SCAN+rVV10": 4.72, "HSE06-D3(BJ)": 5.67}, "dipole_e_Å": 0.12, "other_bonds_since_the_reactants": "Al3–Cl110, Al29–Cl111, Al31–F57 and F51–Al109 formed, and Al3–F57 and Al31–F38 parted"}, {"state": "the surface after the step", "is": "a minimum", "lengths_Å": {"Cl110–Al1": 2.6}, "bonded_neighbours_Å": {"Al1": "F51 1.71, F57 1.93, F59 1.96, O92 1.83, O83 1.86, Cl110 2.60", "Cl110": "Al3 2.19, Al1 2.60"}, "bader_charges_e": {"Al1": 2.62, "Cl110": -0.82}, "gap_eV": {"r²SCAN+rVV10": 4.67, "HSE06-D3(BJ)": 5.76}, "band_edges_from_the_vacuum_eV": {"r²SCAN+rVV10": {"highest_filled": -8.01, "lowest_empty": -3.34}, "HSE06-D3(BJ)": {"highest_filled": -8.86, "lowest_empty": -3.1}}, "dipole_e_Å": -0.07, "other_bonds_since_the_reactants": "Al3–Cl110 and Al31–F57 formed, and Al3–F57 parted"}, {"state": "the leaving gas", "is": "a molecule of AlCH₃ClF", "lengths_Å": {"Al109–F38": 1.64}, "stiff_vibrations_per_cm": [1443, 1444, 3030, 3101, 3125], "bonded_neighbours_Å": {"F38": "Al109 1.64", "Al109": "F38 1.64, C112 1.92, Cl111 2.09"}, "bader_charges_e": {"F38": -0.89, "Al109": 2.44}, "homo_lumo_gap_eV": {"r²SCAN+rVV10": 6.89, "HSE06-D3(BJ)": 7.41}}]}, "structures": {"about": "Positions in Å of the reacting groups and the atoms that hold them, with the vacuum along +z. The minima and saddles are r²SCAN+rVV10's. The slab is periodic in its plane, so two bonded atoms may be printed a cell apart.", "the path's start": "Al1 8.30 4.53 13.29; Al3 8.15 7.30 13.64; Al29 10.55 0.32 13.06; Al31 11.63 5.15 12.21; F38 10.19 4.67 13.09; F51 8.66 3.29 14.46; F57 8.66 5.96 14.65; F59 6.53 4.75 13.96; O83 7.51 3.69 11.81; O92 8.19 6.00 12.29; Al109 9.71 3.07 15.96; Cl110 8.54 3.16 17.69; Cl111 10.57 1.08 15.38; C112 11.19 4.32 15.91; H113 10.86 5.36 15.88; H114 11.76 4.20 16.83; H115 11.88 4.15 15.09", "saddle 1": "Al1 8.03 4.43 13.39; Al3 8.19 7.32 13.63; Al29 10.56 0.35 13.03; Al31 11.73 5.30 12.31; F38 10.91 5.32 13.79; F51 9.51 3.47 13.45; F57 8.69 6.16 14.75; F59 6.36 4.81 13.97; O83 7.33 3.68 11.85; O92 8.27 5.89 12.35; Al109 10.24 3.58 15.17; Cl110 8.13 3.73 15.76; Cl111 10.57 1.37 15.22; C112 11.53 4.34 16.37; H113 11.34 5.41 16.53; H114 11.49 3.84 17.34; H115 12.55 4.24 15.99", "saddle 2": "Al1 7.88 4.38 13.30; Al3 8.51 7.26 13.71; Al29 10.56 0.35 13.02; Al31 11.59 5.35 12.53; F38 10.91 4.50 13.96; F51 8.87 3.11 13.94; F57 10.23 6.88 13.93; F59 6.22 4.61 13.87; O83 7.34 3.68 11.74; O92 8.36 5.84 12.43; Al109 10.13 3.56 15.27; Cl110 8.35 5.38 15.43; Cl111 10.65 1.39 15.23; C112 10.80 4.06 17.00; H113 10.93 5.15 17.07; H114 10.11 3.76 17.80; H115 11.76 3.58 17.20", "the path's end": "Al1 8.32 4.45 13.21; Al3 8.16 7.35 13.66; Al29 10.56 0.32 13.04; Al31 11.64 5.15 12.21; F38 11.08 3.73 15.22; F51 8.67 3.09 14.26; F57 10.14 4.58 12.93; F59 6.57 4.74 13.95; O83 7.50 3.69 11.75; O92 8.19 6.01 12.35; Al109 9.76 2.84 15.74; Cl110 8.98 6.02 15.17; Cl111 10.56 0.80 15.41; C112 8.92 3.24 17.42; H113 9.47 4.00 17.98; H114 7.90 3.61 17.27; H115 8.84 2.35 18.05", "the deeper bound state": "Al1 8.29 4.34 13.24; Al3 8.07 7.37 13.64; Al34 2.36 6.91 13.33; Al35 6.21 9.17 14.53; F38 5.30 8.84 16.04; F51 8.51 2.83 13.98; F57 10.21 4.59 13.14; F59 6.50 4.66 13.92; F71 2.81 7.66 14.92; O83 7.49 3.69 11.69; O92 8.21 5.95 12.38; Al109 3.84 7.85 16.41; Cl110 8.84 6.00 15.20; Cl111 4.74 5.92 16.53; C112 2.78 8.73 17.74; H113 1.95 8.11 18.09; H114 3.38 9.01 18.61; H115 2.36 9.65 17.32"}, "notes_on_the_results": {"doubts": ["The path's start lies 0.79 eV above the adsorbed complex. No path up to it was converged, so a higher saddle may lie there.", "By the adsorbed complex, Al17–F54 formed too. The equation doesn't show that, and the energies include it.", "DFT also converged a saddle 0.90 eV lower, on a proposed path that it didn't follow. That may belong to only a part of the step or lead to a poorer product, or the barrier may be that much lower.", "In the adsorbed complex, from which the barrier counts, the gas is bonded to Al35 and F71 and not to the reacting site. In r²SCAN+rVV10 0.79 eV of that value is its move from there to the path's start."]}, "run_times": ["search for a molecule's low forms with the learned potential OrbMol-v2, 2 runs (7 atoms): 12 to 16 s each on 8 vCPUs (AMD EPYC).", "search for the step's paths with the learned potential PET-MAD and D3(BJ) (115 atoms): 9,153 s on 16 vCPUs (AMD EPYC).", "r²SCAN+rVV10 relaxation, with the learned potential PET-MAD choosing the steps, 29 runs (108 to 115 atoms): 36 to 249 s each on 16 vCPUs (AMD EPYC, AMD EPYC 9755, Intel Xeon, Intel Xeon 6975P-C).", "r²SCAN+rVV10 single point, with a search for lower electronic states, 34 runs (108 to 115 atoms): 51 to 534 s each on 16 vCPUs (AMD EPYC, AMD EPYC 9755, Intel Xeon).", "r²SCAN+rVV10 relaxation of a molecule in the DFT code, with the learned potential PET-MAD choosing the steps, 3 runs (7 atoms): 19 to 35 s each on 8 vCPUs (AMD EPYC).", "r²SCAN+rVV10 single point of a molecule in the DFT code, with a search for lower electronic states, 5 runs (7 atoms): 25 to 82 s each on 8 vCPUs (AMD EPYC, AMD EPYC 9755).", "r²SCAN+rVV10 search for saddles and their ends in the DFT code, with the learned potential PET-MAD choosing the steps (115 atoms): 2,187 s on 16 vCPUs (Intel Xeon).", "rev-vdW-DF2 single point of a molecule in the DFT code, with a search for lower electronic states, 4 runs (7 atoms): 17 to 67 s each on 8 vCPUs (AMD EPYC).", "RPBE single point of a molecule in the DFT code, with a search for lower electronic states, 4 runs (7 atoms): 15 to 33 s each on 8 vCPUs (AMD EPYC).", "HSE06-D3(BJ) single point of a molecule in the DFT code, with a search for lower electronic states, 4 runs (7 atoms): 30 to 79 s each on 8 vCPUs (AMD EPYC).", "ωB97M-V single point of a molecule in the DFT code, with a search for lower electronic states, 2 runs (7 atoms): 51 to 121 s each on 8 vCPUs (AMD EPYC, AMD EPYC 9755).", "rev-vdW-DF2 single point, with a search for lower electronic states, 6 runs (108 to 115 atoms): 51 to 96 s each on 16 vCPUs (AMD EPYC, AMD EPYC 9755, Intel Xeon).", "RPBE single point, with a search for lower electronic states, 6 runs (108 to 115 atoms): 22 to 71 s each on 16 vCPUs (AMD EPYC, AMD EPYC 9755).", "HSE06-D3(BJ) single point, with a search for lower electronic states (108 atoms): 13 s on one H200.", "ωB97M-V single point, with a search for lower electronic states (108 atoms): 27 s on one H200.", "rev-vdW-DF2 single points on 5 structures in the DFT code, with a search for lower electronic states (115 atoms): 313 s on 16 vCPUs (Intel Xeon 6975P-C).", "RPBE single points on 5 structures in the DFT code, with a search for lower electronic states (115 atoms): 224 s on 16 vCPUs (Intel Xeon 6975P-C).", "HSE06-D3(BJ) single points on 5 structures in the DFT code, with a search for lower electronic states (115 atoms): 81 s on one H100.", "ωB97M-V single points on 5 structures in the DFT code, with a search for lower electronic states (115 atoms): 160 s on one H100.", "r²SCAN+rVV10 force constants by finite differences in the DFT code, 7 runs (108 to 115 atoms): 744 to 1,773 s each on 16 vCPUs (AMD EPYC 9755, Intel Xeon, Intel Xeon 6975P-C).", "r²SCAN+rVV10 force constants by finite differences in the DFT code, 2 runs (7 atoms): 154 to 166 s each on 8 vCPUs (AMD EPYC).", "search for bound states with the learned potential PET-MAD and D3(BJ), 2 runs (115 atoms): 350 to 378 s each on 16 vCPUs (AMD EPYC, AMD EPYC 9755).", "HSE06-D3(BJ) single point, with a search for lower electronic states, 4 runs (108 to 115 atoms): 13 to 18 s each on one H100.", "ωB97M-V single point, with a search for lower electronic states, 4 runs (108 to 115 atoms): 29 to 36 s each on one H100.", "search for low forms with the learned potential PET-MAD and D3(BJ), 5 runs (104 to 108 atoms): 659 to 4,035 s each on 16 vCPUs (AMD EPYC, Intel Xeon).", "search for low forms with the learned potential PET-MAD and D3(BJ) (108 atoms): 3,454 s on 32 vCPUs (AMD EPYC).", "HSE06-D3(BJ) single point, with a search for lower electronic states (108 atoms): 182 s on 16 vCPUs (AMD EPYC).", "ωB97M-V single point, with a search for lower electronic states (108 atoms): 413 s on 16 vCPUs (AMD EPYC).", "r²SCAN+rVV10 relaxation of a molecule in the DFT code, with the learned potential OrbMol-v2 choosing the steps, 2 runs (7 atoms): 20 to 31 s each on 16 vCPUs (AMD EPYC).", "a run of the DFT code that needed more memory, 2 runs (7 atoms): 47 to 75 s each on 8 vCPUs (AMD EPYC).", "ωB97M-V single point of a molecule in the DFT code, with a search for lower electronic states, 2 runs (7 atoms): 16 to 18 s each on one H200."]}